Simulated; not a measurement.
{"formula": "HfMoGe", "space_group": "Pnma", "property": "electric field gradients and quadrupole couplings", "method": {"name": "r²SCAN", "program": "dft", "known_error": "In our tests on 74 crystals, 83 quadrupole couplings of various elements lay typically 10% from the measured ones, and within 25% four times in five, though small ones can be far off."}, "notes": ["The gradients are for atoms at rest. Vzz is the tensor's principal value of largest size. A coupling is the size of eQVzz/h, for the isotope's tabulated quadrupole moment Q (Stone, IAEA, INDC(NDS)-0833, 2021).", "Spin–orbit coupling is left out, which can move the gradients at and beside Hf. In our tests it moved some heavy elements' by next to nothing, and Bi's in Bi₂Se₃ by over half."], "caution": "Some of these results are doubtful; see the notes after them.", "values": {"sites": {"Hf": {"Vzz_1e21_V_per_m2": 8.32, "asymmetry": 0.41, "isotope": "177Hf", "quadrupole_coupling_size_MHz": 678, "highest_NQR_line_MHz": 143}, "Mo": {"Vzz_1e21_V_per_m2": -6.63, "asymmetry": 0.63, "isotope": "95Mo", "quadrupole_coupling_size_MHz": 3.53, "highest_NQR_line_MHz": 0.992}, "Ge": {"Vzz_1e21_V_per_m2": -3.65, "asymmetry": 0.04, "Vzz_axis": "towards a neighbouring Mo", "isotope": "73Ge", "quadrupole_coupling_size_MHz": 17.3, "highest_NQR_line_MHz": 2.88}}}, "structure": {"cell": {"a": 6.971, "b": 3.535, "c": 8.313}, "sites": [["Hf", "4c", 0.0492, 0.25, 0.1669], ["Mo", "4c", 0.1316, 0.25, 0.5619], ["Ge", "4c", 0.2515, 0.25, 0.8618]], "relaxed_in": "r²SCAN", "starting_structure": "a calculated one from the Materials Project"}, "ground_state": {"method": "r²SCAN", "program": "dft", "energy_above_hull_meV_per_atom": 0, "magnetic_order": "none"}, "notes_on_the_results": {"notes": ["Among the atoms of Ge, Vzz lies along 2 different directions.", "By Löwdin's projections, Ge's p orbital along the axis of Vzz holds 1.07 electrons, and the two across it 1.03 each on average. These counts move charge from anions to cations, so they compare only between sites with like neighbours, and to about 0.03 electron. In our tests an imbalance of under 0.2 electron followed the gradient poorly.", "At Hf and Mo, a coarser mesh of k-points may change the gradient by up to a quarter, or by 0.04 × 10²¹ V/m² where it is small."]}, "run_times": {"this_property": ["r²SCAN single point with electric field gradients (12 atoms, 924 k-points): 20 s on 16 vCPUs (AMD EPYC).", "r²SCAN single point with electric field gradients (12 atoms, 400 k-points): 39 s on 4 vCPUs (AMD EPYC).", "r²SCAN single point (12 atoms, 400 k-points): 52 s on 4 vCPUs (AMD EPYC).", "Together these used 11 vCPU-minutes."]}}